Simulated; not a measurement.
{"formula": "BaNiO2", "space_group": "Cmcm", "property": "barrier to an ion's migration", "of": {"ion": "O", "charge": -2, "mechanism": "vacancy", "path": "the easiest"}, "method": {"name": "r²SCAN+U (U = 2.4 eV on Ni) in a supercell, on paths from nudged elastic bands in the learned potential PET-MAD", "program": "The DFT code, with UPET 0.3.1 and ASE 3.30 for the paths", "known_error": "For doubly charged ions in crystals without moments we have compared only four barriers with measurements, which plain r²SCAN missed by 0.1 to 0.3 eV, three of them too low."}, "notes": ["The remaining notes are on the crystal's structure and ground state.", "In a compound of low-spin Fe, Co or Ni without moments, the gap in r²SCAN+U can be too wide as well as too narrow."], "structure": {"cell": {"a": 5.73, "b": 9.23, "c": 4.749}, "sites": [["Ba", "4c", 0, 0.3456, 0.25], ["Ni", "4a", 0, 0, 0], ["O", "8g", 0.2196, 0.0804, 0.25]], "relaxed_in": "r²SCAN+U (U = 2.4 eV on Ni)", "starting_structure": "a calculated one from the Materials Project"}, "values": {"barrier_eV": null}, "ground_state": {"method": "r²SCAN+U", "program": "dft", "energy_above_hull_meV_per_atom": 22, "magnetic_order": "none"}, "notes_on_the_results": {"notes": ["No barrier is given, since with the charge of O as a simple ion, the vacancy's supercell has no gap left, so either that isn't its charge or the supercell is too small.", "The search ran in the learned potential PET-MAD, in a supercell of 48 atoms that repeats every 9.2 Å, with the crystal's lattice held. The vacancy is made by removing O²⁻, against a uniform background charge.", "Energies are counted from the vacancy's lowest form, and the potential's values, in the same supercell, are in brackets. Those values and all of the potential's other figures below come from structures that the potential relaxed and DFT didn't. The hop calculated in r²SCAN+U is one of 2.80 Å in the bc plane, with its saddle at 1.13 eV (1.53).", "The potential's own energies, on structures that it relaxed and DFT didn't, give 1.53 eV in this supercell. Taken as they stand, DFT's give a path along c at 1.13 eV. That figure fails a check, so it may be far off, and doesn't count as a value.", "In the supercell the potential has 1.53 eV for the saddle that limits its own easiest path, and on the same structures, with no atom moved, a second potential, PET-OMat, has 1.19 eV."]}, "run_times": {"this_property": ["The learned potential PET-MAD, relaxations and nudged elastic bands for a vacancy's hops, then single points of the smaller cell in PET-OMat (47 atoms, at least 9 paths, minima and saddles relaxed again with 287 atoms): 19 min on 16 vCPUs (AMD EPYC).", "The learned potential PET-MAD, finite-difference Hessian to precondition DFT's steps, 2 runs (47 atoms): 28 s each on 4 vCPUs (Intel Xeon).", "r²SCAN+U single point, 9 runs (47 atoms, 1 k-point, charged cell): 17 to 23 s each on 4 vCPUs (AMD EPYC), summing to 2.8 min.", "Together these used 5.3 vCPU-hours."]}}